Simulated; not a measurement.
{"formula": "CaGa7", "space_group": "C2/m", "property": "orbital make-up of the electronic states", "method": {"name": "r²SCAN, with Löwdin's projections of the states", "program": "our DFT code", "known_error": "In our tests on 61 crystals, our DFT code and VASP agreed within 0.05 eV on a centre and 1 point on a share nine times in ten, but another choice of orbitals often changes a share by 10 to 60% of itself, and typically moves a centre by 0.1 eV, or by 0.3 for an early metal's d and 0.7 for a metal's p."}, "notes": ["Our DFT code projects the states on free atoms' orbitals, made orthogonal by Löwdin's method, and our own script averages over energy, so counts and shares are approximate.", "A shell's centre is the mean energy of the middle 80% of its filled states, over all its element's atoms, and its marks are the means around their 10% and 90% points. Its count includes its share of the bonds, so a formally empty shell has one too.", "Energies are from the Fermi level, and states are counted down to −17 eV. A shell may have gaps between its marks, so its centre is a mean and needn't be a level. Weight in a distant band can pull a mark far out, and the centre too.", "Densities of states are of both spins, and are converged to about 5%, except beside narrow peaks and in dips. Those at the Fermi level are averaged over about 0.1 eV, so beside a steep edge they take in its tail.", "The rest of the states lies in shells that aren't named, such as most elements' outer s, or in no orbital, as between the atoms. Most metals' empty p shells aren't projected on, so their neighbours' counts and shares take in part of that weight.", "The empty d shell of Ca is projected on for the shares, and not for the counts.", "The d shell of Ca is wide enough to take in part of the neighbours' states, so its weight at the Fermi level can be too high."], "structure": {"cell": {"a": 11.462, "b": 6.875, "c": 4.093, "beta": 98.43}, "sites": [["Ca", "2a", 0, 0, 0], ["Ga", "2b", 0, 0.5, 0], ["Ga", "4i", 0.2544, 0, 0.8124], ["Ga", "8j", 0.1239, 0.301, 0.5951]], "relaxed_in": "r²SCAN", "starting_structure": "a calculated one from the Alexandria database"}, "values": {"filled_shells": {"Ga 4s": {"electrons_per_atom": 1.2, "centre_eV": -5.92, "lower_mark_eV": -10.3, "upper_mark_eV": -1.4}, "Ga 4p": {"electrons_per_atom": 2.0, "centre_eV": -3.94, "lower_mark_eV": -9.0, "upper_mark_eV": -0.8}}, "states_at_the_fermi_level_per_eV_per_atom": 0.29, "mean_states_per_eV_per_atom_in_ranges_from_the_fermi_level": {"−1.5 to 0 eV": 0.32, "−0.3 to 0 eV": 0.32, "0 to 0.3 eV": 0.31, "0 to 1.5 eV": 0.41}, "shares_at_the_fermi_level_percent": {"Ga 4p": 58, "Ga 4s": 24, "Ca 3d": 13, "the rest": 4}, "states_at_the_fermi_level_per_eV_per_atom_of_its_element": {"Ca 3d": 0.31, "Ga 4s": 0.08, "Ga 4p": 0.19}}, "ground_state": {"method": "r²SCAN", "program": "our DFT code", "energy_above_hull_meV_per_atom": 142, "magnetic_order": "none"}, "notes_on_the_results": {"notes": ["Within 1.5 eV of the Fermi level the density of states, per eV and atom and averaged over about 0.1 eV, is highest (0.52) at +1.15 eV. Within 1.5 eV of the Fermi level it is lowest (0.28) at −0.60 eV."]}, "run_times": {"this_property": ["Our DFT code, r²SCAN single point with density of states, 2 runs (8 atoms, 324 k-points, 1,936-point k-mesh for the density of states): 28 to 45 s each on 16 vCPUs (Intel Xeon).", "Of these, the runs added for the analysis of the shells (methods run: r²SCAN) used 12 vCPU-minutes.", "Of these, the runs added for the analysis of the Fermi level (methods run: r²SCAN) used 7.5 vCPU-minutes.", "A calculation may also rest on runs that weren't added for it."]}}